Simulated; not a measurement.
{"formula": "Tl2(HF2)2F", "space_group": "P-1", "property": "electric field gradients and quadrupole couplings", "method": {"name": "r²SCAN", "program": "dft", "known_error": "In our tests on 74 crystals, 83 quadrupole couplings of various elements lay typically 10% from the measured ones, and within 25% four times in five, though small ones can be far off."}, "notes": ["The gradients are for atoms at rest. Vzz is the tensor's principal value of largest size. A coupling is the size of eQVzz/h, for the isotope's tabulated quadrupole moment Q (Stone, IAEA, INDC(NDS)-0833, 2021). A site's number counts its element's sites in the structure's order.", "Spin–orbit coupling is left out, which can move the gradients at and beside Tl. In our tests it moved some heavy elements' by next to nothing, and Bi's in Bi₂Se₃ by over half.", "We haven't compared a gradient at Tl1 and Tl2 with measurement, so the known error doesn't cover it.", "Our tests had no ²H.", "The remaining notes are on the crystal's structure and ground state.", "The gap of a halide in r²SCAN is typically 25 to 35% too narrow, by our tests."], "caution": "Some of these results are doubtful; see the notes after them.", "structure": {"cell": {"a": 5.94, "b": 6.793, "c": 7.503, "alpha": 82.69, "beta": 68.26, "gamma": 85.98}, "sites": [["Tl", "2i", 0.1332, 0.5647, 0.2151], ["Tl", "2i", 0.3789, 0.8749, 0.6541], ["H", "1a", 0, 0, 0], ["H", "1b", 0, 0, 0.5], ["H", "1d", 0.5, 0, 0], ["H", "1h", 0.5, 0.5, 0.5], ["F", "2i", 0.0713, 0.8424, 0.5235], ["F", "2i", 0.0808, 0.0777, 0.8479], ["F", "2i", 0.1952, 0.6353, 0.8422], ["F", "2i", 0.3627, 0.3933, 0.4971], ["F", "2i", 0.4831, 0.1258, 0.0918]], "relaxed_in": "r²SCAN", "starting_structure": "a calculated one from the Alexandria database"}, "values": {"sites": {"Tl1": {"Vzz_1e21_V_per_m2": -6.15, "asymmetry": 0.65}, "Tl2": {"Vzz_1e21_V_per_m2": -43.3, "asymmetry": 0.12}, "H1": {"Vzz_1e21_V_per_m2": 0.91, "asymmetry": 0.21, "Vzz_axis": "towards a neighbouring F", "isotope": "2H", "quadrupole_coupling_size_MHz": 0.063, "highest_NQR_line_MHz": 0.051}, "H2": {"Vzz_1e21_V_per_m2": 0.8, "asymmetry": 0.24, "Vzz_axis": "towards a neighbouring F", "isotope": "2H", "quadrupole_coupling_size_MHz": 0.055, "highest_NQR_line_MHz": 0.045}, "H3": {"Vzz_1e21_V_per_m2": 0.86, "asymmetry": 0.09, "Vzz_axis": "towards a neighbouring F", "isotope": "2H", "quadrupole_coupling_size_MHz": 0.059, "highest_NQR_line_MHz": 0.046}, "H4": {"Vzz_1e21_V_per_m2": 0.85, "asymmetry": 0.21, "Vzz_axis": "towards a neighbouring F", "isotope": "2H", "quadrupole_coupling_size_MHz": 0.059, "highest_NQR_line_MHz": 0.047}, "F1": {"Vzz_1e21_V_per_m2": 9.65, "asymmetry": 0.65}, "F2": {"Vzz_1e21_V_per_m2": 9.39, "asymmetry": 0.93}, "F3": {"Vzz_1e21_V_per_m2": 12.6, "asymmetry": 0.18}, "F4": {"Vzz_1e21_V_per_m2": 8.95, "asymmetry": 0.75}, "F5": {"Vzz_1e21_V_per_m2": 11.8, "asymmetry": 0.45}}}, "ground_state": {"method": "r²SCAN", "program": "dft", "energy_above_hull_meV_per_atom": 45, "magnetic_order": "none"}, "notes_on_the_results": {"notes": ["Where the asymmetry is near 1, Vzz's sign and axis say little."]}, "run_times": {"this_property": ["r²SCAN single point with electric field gradients (18 atoms, 160 k-points): 16 s on 16 vCPUs (Intel Xeon)."]}}